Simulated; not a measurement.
{"formula": "TbFe2Ge2", "space_group": "I4/mmm", "property": "magnetic moments under pressure", "method": {"name": "r²SCAN, from cells of slightly less and more volume with the shape and atoms relaxed, at 0 K", "program": "our DFT code", "known_error": "In our tests of r²SCAN on three strongly magnetic metals, the net moment's fall with pressure was within 12% of the measured one in two of them, but three times too small in YFe₂, and in 29 crystals whose d ln m/d ln V was 1 or more, another meta-GGA found no magnetic order in half, and typically differed by a factor of two in the rest; none of those tests used our PAW files with 4f in the core."}, "notes": ["The remaining notes are on the crystal's structure and ground state.", "Tb is calculated as trivalent, with its 4f electrons held in the core, so their moment and levels are left out. Its PAW file is pslibrary's, regenerated with an added f projector that was set by agreement with VASP.", "r²SCAN can give a metal moments that are too large, or that the real one lacks, and can choose the wrong order."], "values": {"log_moment_slope_with_log_volume": 0.63, "hydrostatic_bulk_modulus_GPa": 114}, "structure": {"cell": {"a": 3.923, "c": 10.87}, "sites": [["Tb", "2a", 0, 0, 0], ["Fe", "4d", 0, 0.5, 0.25], ["Ge", "4e", 0, 0, 0.3855]], "relaxed_in": "r²SCAN", "starting_structure": "a calculated one from the Materials Project"}, "ground_state": {"method": "r²SCAN", "program": "our DFT code", "energy_above_hull_meV_per_atom": 0, "magnetic_order_without_4f_moments": "ferromagnetic"}, "notes_on_the_results": {"notes": ["With 2% less and more volume (steps of 0.02 in ln V), and the shape and atoms relaxed, in the same magnetic order, the pressure changes by +2.38 and −2.16 GPa, which is a bulk modulus of 114 GPa. Each 1% of volume changes a by 0.33% and c by 0.34%.", "The integral of the spin density's size, which is 1.24 μB per atom, changes by −1.25% when squeezed and by +1.28% when stretched, so d ln m/d ln V is 0.63. The net moment changes by −0.052 and +0.057 μB per formula unit."]}, "run_times": {"this_property": ["Our DFT code, r²SCAN relaxation in a fixed cell, 5 runs (5 atoms, 972 k-points, spin-polarised): from 10 s (1 step) to 19 s (3 steps) on 16 vCPUs (AMD EPYC), summing to 67 s."]}}